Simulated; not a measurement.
{"formula": "Ba3Si6O9N4", "space_group": "P3", "property": "phonon spectrum", "method": {"name": "harmonic phonons by finite displacements in r²SCAN", "program": "The DFT code for the forces and phonopy 4.13 for the interpolation, with our own scripts for the force constants and sums", "known_error": "In our tests of r²SCAN on insulators without moments, the highest optical frequency at Γ, without any longitudinal shift, was typically 1.3% from the measured one (91 crystals) and the entropy at 298 K 1.2% (62), with nine in ten within about 6 and 4%, but one soft polar mode was 30% too low."}, "notes": ["The force constants are from frozen waves at 4 distinct wavevectors, on a superlattice that is at least 13 Å across.", "The LO–TO splitting is from Born charges and ε∞ found by perturbation theory with r²SCAN.", "The optical frequencies at Γ are without the shift of the longitudinal modes.", "The sums over the modes are given whether or not the crystal survives to each temperature, and leave out anharmonicity and thermal expansion.", "An instability between the calculated wavevectors could be missed, as could a weak one to a uniform strain.", "The Debye temperature is that of a Debye spectrum with the same mean frequency, and can lie far from the usual one, which rests on the sound waves.", "The dispersion's lines are in the reciprocal axes of the conventional cell, and run from Γ up to the wave that doubles the primitive cell. A point with * is interpolated, which is least sure for the lowest branches, and can make a real mode imaginary. At ζ = 0 the longitudinal modes have their shift for that direction.", "The remaining notes are on the crystal's structure and ground state.", "The gap in r²SCAN is typically 20 to 30% too narrow, by our tests."], "values": {"has_imaginary_modes": false, "highest_frequency_cm-1": 1105, "optical_frequencies_at_gamma_cm-1": [68, 88, 88, 91, 106, 106, 118, 118, 136, 142, 142, 171, 171, 171, 214, 251, 251, 256, 290, 290, 305, 315, 315, 315, 346, 346, 366, 366, 369, 393, 396, 396, 429, 434, 434, 471, 481, 481, 519, 556, 632, 632, 639, 686, 686, 756, 878, 878, 892, 892, 894, 954, 959, 959, 963, 965, 965, 981, 981, 1010, 1011, 1011, 1045], "highest_longitudinal_frequency_at_gamma_cm-1": 1105, "frequencies_at_zone_boundary_cm-1": {"M": [60, 64, 73, 80, 84, 85, 102, 109, 126, 129, 136, 140, 156, 167, 173, 177, 197, 220, 231, 242, 251, 270, 285, 290, 304, 308, 313, 334, 348, 362, 369, 374, 380, 390, 412, 423, 445, 464, 477, 487, 502, 520, 558, 590, 625, 666, 703, 732, 737, 870, 876, 893, 906, 929, 938, 944, 961, 964, 982, 986, 990, 1002, 1006, 1013, 1036, 1055], "A": [62, 62, 72, 80, 80, 86, 104, 104, 114, 114, 125, 133, 140, 140, 164, 164, 190, 227, 243, 243, 248, 285, 286, 286, 312, 319, 319, 349, 349, 365, 369, 369, 384, 399, 399, 433, 433, 440, 476, 481, 481, 524, 571, 631, 631, 636, 685, 685, 754, 878, 878, 892, 892, 894, 958, 960, 960, 965, 965, 982, 982, 987, 1010, 1010, 1046, 1103], "L": [65, 68, 74, 78, 82, 86, 87, 97, 119, 127, 131, 138, 154, 167, 173, 191, 199, 210, 219, 236, 254, 269, 277, 288, 296, 318, 326, 333, 344, 356, 370, 374, 380, 391, 415, 425, 446, 465, 475, 482, 502, 514, 558, 586, 624, 665, 700, 731, 736, 870, 876, 892, 904, 929, 939, 944, 951, 956, 973, 981, 996, 1000, 1026, 1032, 1037, 1052]}, "dispersion_cm-1": {"(ζ, 0, 0)": {"ζ = 0": [0, 0, 0, 68, 88, 91, 93, 106, 107, 118, 122, 136, 142, 152, 171, 171, 178, 214, 251, 252, 256, 290, 296, 305, 315, 315, 317, 346, 346, 366, 369, 377, 393, 396, 406, 429, 434, 439, 471, 481, 515, 519, 556, 632, 633, 639, 686, 689, 756, 879, 887, 892, 895, 954, 954, 959, 963, 964, 965, 969, 981, 1001, 1010, 1011, 1042, 1045], "ζ = 1/4*": [39, 52, 68, 70, 90, 92, 93, 110, 117, 127, 130, 137, 147, 152, 170, 176, 187, 209, 237, 245, 261, 277, 290, 298, 307, 314, 324, 341, 348, 361, 373, 378, 381, 395, 406, 428, 439, 447, 472, 492, 500, 532, 549, 608, 627, 656, 700, 706, 748, 874, 880, 891, 902, 938, 945, 950, 962, 963, 974, 983, 989, 1002, 1005, 1016, 1032, 1054], "ζ = 1/2": [60, 64, 73, 80, 84, 85, 102, 109, 126, 129, 136, 140, 156, 167, 173, 177, 197, 220, 231, 242, 251, 270, 285, 290, 304, 308, 313, 334, 348, 362, 369, 374, 380, 390, 412, 423, 445, 464, 477, 487, 502, 520, 558, 590, 625, 666, 703, 732, 737, 870, 876, 893, 906, 929, 938, 944, 961, 964, 982, 986, 990, 1002, 1006, 1013, 1036, 1055]}, "(ζ, ζ, 0)": {"ζ = 0": [0, 0, 0, 68, 88, 91, 93, 106, 107, 118, 122, 136, 142, 152, 171, 171, 178, 214, 251, 252, 256, 290, 296, 305, 315, 315, 317, 346, 346, 366, 369, 377, 393, 396, 406, 429, 434, 439, 471, 481, 515, 519, 556, 632, 633, 639, 686, 689, 756, 879, 887, 892, 895, 954, 954, 959, 963, 964, 965, 969, 981, 1001, 1010, 1011, 1042, 1045], "ζ = 1/3*": [66, 70, 73, 75, 80, 83, 110, 111, 116, 125, 136, 147, 167, 173, 174, 182, 186, 205, 242, 247, 254, 277, 278, 293, 301, 308, 325, 326, 343, 348, 359, 375, 383, 397, 407, 422, 453, 454, 483, 490, 505, 515, 570, 577, 621, 669, 720, 720, 738, 874, 881, 881, 916, 920, 939, 946, 948, 975, 976, 985, 997, 1000, 1001, 1024, 1032, 1053], "ζ = 1/2": [60, 64, 73, 80, 84, 85, 102, 109, 126, 129, 136, 140, 156, 167, 173, 177, 197, 220, 231, 242, 251, 270, 285, 290, 304, 308, 313, 334, 348, 362, 369, 374, 380, 390, 412, 423, 445, 464, 477, 487, 502, 520, 558, 590, 625, 666, 703, 732, 737, 870, 876, 893, 906, 929, 938, 944, 961, 964, 982, 986, 990, 1002, 1006, 1013, 1036, 1055]}, "(0, 0, ζ)": {"ζ = 0": [0, 0, 0, 68, 88, 88, 92, 106, 106, 118, 118, 142, 142, 167, 171, 171, 193, 214, 251, 251, 257, 290, 290, 305, 315, 315, 316, 346, 346, 366, 366, 370, 393, 396, 396, 429, 434, 434, 471, 481, 481, 521, 568, 632, 632, 639, 686, 686, 756, 879, 879, 892, 892, 895, 958, 959, 959, 965, 965, 981, 981, 988, 1011, 1011, 1042, 1105], "ζ = 1/4*": [39, 42, 64, 72, 82, 89, 92, 104, 106, 115, 117, 140, 143, 165, 169, 169, 187, 215, 247, 248, 251, 284, 291, 300, 313, 316, 317, 347, 348, 366, 367, 368, 387, 397, 397, 433, 434, 436, 474, 481, 481, 523, 569, 631, 632, 638, 686, 686, 755, 878, 879, 892, 892, 894, 958, 959, 959, 964, 966, 981, 982, 988, 1011, 1011, 1044, 1104], "ζ = 1/2": [62, 62, 72, 80, 80, 86, 104, 104, 114, 114, 125, 133, 140, 140, 164, 164, 190, 227, 243, 243, 248, 285, 286, 286, 312, 319, 319, 349, 349, 365, 369, 369, 384, 399, 399, 433, 433, 440, 476, 481, 481, 524, 571, 631, 631, 636, 685, 685, 754, 878, 878, 892, 892, 894, 958, 960, 960, 965, 965, 982, 982, 987, 1010, 1010, 1046, 1103]}}, "density_of_states": {"bin_width_cm-1": 100, "percent_of_modes": [10, 16, 11, 15, 10, 5, 4, 4, 5, 14, 7, 0]}, "mean_frequency_cm-1": 484, "mean_frequency_by_element_cm-1": {"Ba": 98, "Si": 566, "O": 473, "N": 676}, "debye_temperature_of_the_mean_frequency_K": 929, "widest_gap_cm-1": 114, "branch_groups": [{"branches": 42, "range_cm-1": [0, 533], "kinetic_energy_percent": {"O": 45, "Si": 22, "Ba": 21, "N": 11}}, {"branches": 1, "range_cm-1": [548, 571], "kinetic_energy_percent": {"N": 40, "O": 32, "Si": 28}}, {"branches": 3, "range_cm-1": [577, 670], "kinetic_energy_percent": {"Si": 61, "O": 24, "N": 16}}, {"branches": 3, "range_cm-1": [685, 756], "kinetic_energy_percent": {"Si": 65, "O": 28}}, {"branches": 17, "range_cm-1": [870, 1105], "kinetic_energy_percent": {"N": 38, "O": 35, "Si": 27}}], "zero_point_energy_meV_per_atom": 90.1, "vibrational_free_energy_meV_per_atom": {"50 K": 90, "100 K": 88, "200 K": 80, "298 K": 65, "600 K": -11, "1000 K": -163}, "vibrational_entropy_J_per_K_mol_atoms": {"50 K": 1.5, "100 K": 4.8, "200 K": 11.4, "298 K": 17.1, "600 K": 30.5, "1000 K": 42.1}, "isochoric_heat_capacity_J_per_K_mol_atoms": {"50 K": 3.0, "100 K": 6.8, "200 K": 12.5, "298 K": 16.2, "600 K": 21.6, "1000 K": 23.6}, "isochoric_specific_heat_at_298_K_J_per_g_K": 0.456, "mean_on_site_force_constant_N_per_m": {"Ba": 95, "Si": 670, "O": 298, "N": 454}, "rms_displacement_along_one_axis_at_298_K_Å": {"Ba": 0.088, "Si": 0.065, "O": 0.093, "N": 0.078}, "rms_displacement_along_one_axis_at_0_K_Å": {"Ba": 0.038, "Si": 0.04, "O": 0.059, "N": 0.052}, "rms_displacement_by_axis_at_298_K_Å": {"Ba": {"c": 0.095, "perpendicular to c": 0.085}, "Si": {"c": 0.073, "perpendicular to c": 0.06}, "O": {"c": 0.094, "perpendicular to c": 0.093}, "N": {"c": 0.099, "perpendicular to c": 0.065}}}, "structure": {"cell": {"a": 7.256, "c": 6.796}, "sites": [["Ba", "1a", 0, 0, 0], ["Ba", "1b", "1/3", "2/3", 0.1277], ["Ba", "1c", "2/3", "1/3", 0.1891], ["Si", "3d", 0.0403, 0.7868, 0.4843], ["Si", "3d", 0.451, 0.0738, 0.6962], ["O", "3d", 0.0097, 0.7205, 0.257], ["O", "3d", 0.1188, 0.4107, 0.5447], ["O", "3d", 0.3924, 0.016, 0.9226], ["N", "1a", 0, 0, 0.5333], ["N", "3d", 0.4251, 0.2942, 0.6319]], "relaxed_in": "r²SCAN", "starting_structure": "a calculated one from the Materials Project"}, "ground_state": {"method": "r²SCAN", "program": "dft", "energy_above_hull_meV_per_atom": 0, "magnetic_order": "none"}, "notes_on_the_results": {"notes": ["The zone's boundary is listed only where a wave doubles the cell. The softest mode there has 74% of its kinetic energy on Ba and 15% on O. Ba moves furthest."]}, "run_times": {"this_property": ["r²SCAN single point (22 atoms, 48 k-points): 20 s on 4 vCPUs (AMD EPYC).", "r²SCAN single point, 198 runs: from 7 s to 46 s (both of those: 22 atoms, 48 k-points) on 16 vCPUs (AMD EPYC), summing to 59 min.", "r²SCAN DFPT permittivity and Born charges with their ground state (22 atoms, 4×4×4 k-mesh, further k-points of its own for the field's response): 13 s on 16 vCPUs (AMD EPYC).", "phonopy, phonon spectrum and thermal properties from given force constants (22 atoms): 38 s on 4 vCPUs (Intel Xeon).", "phonopy, phonon density of states from given force constants (22 atoms): 15 s on 4 vCPUs (Intel Xeon).", "phonopy, phonon dispersion from given force constants (22 atoms): 2 s on 4 vCPUs (Intel Xeon).", "Together these used 16 vCPU-hours."]}}